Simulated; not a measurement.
{"formula": "InGaSb2", "space_group": "R3m", "property": "orbital make-up of the electronic states", "method": {"name": "r²SCAN+rVV10, with Löwdin's projections of the states", "program": "our DFT code", "known_error": "In our tests on 61 crystals, our DFT code and VASP agreed within 0.05 eV on a centre and 1 point on a share nine times in ten, but another choice of orbitals often changes a share by 10 to 60% of itself, and typically moves a centre by 0.1 eV, or by 0.3 for an early metal's d and 0.7 for a metal's p."}, "notes": ["Our DFT code projects the states on free atoms' orbitals, made orthogonal by Löwdin's method, and our own script averages over energy, so counts and shares are approximate.", "A shell's centre is the mean energy of the middle 80% of its filled states, over all its element's atoms, and its marks are the means around their 10% and 90% points. Its count includes its share of the bonds, so a formally empty shell has one too.", "Energies are from the Fermi level, and states are counted down to −17 eV. A shell may have gaps between its marks, so its centre is a mean and needn't be a level. Weight in a distant band can pull a mark far out, and the centre too.", "Densities of states are of both spins, and are converged to about 5%, except beside narrow peaks and in dips. Those at the Fermi level are averaged over about 0.1 eV, so beside a steep edge they take in its tail.", "The rest of the states lies in shells that aren't named, such as most elements' outer s, or in no orbital, as between the atoms.", "These states are calculated without spin–orbit coupling, which would split In 5p and Sb 5p."], "caution": "The crystal's structure or ground state is in some doubt; see the notes after the results.", "structure": {"cell": {"a": 4.463, "c": 21.955}, "sites": [["In", "3a", 0, 0, 0], ["Ga", "3a", 0, 0, 0.4992], ["Sb", "3a", 0, 0, 0.1284], ["Sb", "3a", 0, 0, 0.6195]], "relaxed_in": "r²SCAN+rVV10", "starting_structure": "a calculated one from the Alexandria database"}, "values": {"filled_shells": {"In 5s": {"electrons_per_atom": 1.1, "centre_eV": -6.15, "lower_mark_eV": -10.3, "upper_mark_eV": -3.3}, "In 5p": {"electrons_per_atom": 1.9, "centre_eV": null, "lower_mark_eV": null, "upper_mark_eV": -1.1}, "Ga 4s": {"electrons_per_atom": 1.2, "centre_eV": -6.96, "lower_mark_eV": -10.6, "upper_mark_eV": -4.0}, "Ga 4p": {"electrons_per_atom": 2.0, "centre_eV": null, "lower_mark_eV": null, "upper_mark_eV": -1.5}, "Sb 5s": {"electrons_per_atom": 1.4, "centre_eV": -9.59, "lower_mark_eV": -10.9, "upper_mark_eV": -5.7}, "Sb 5p": {"electrons_per_atom": 3.4, "centre_eV": -2.85, "lower_mark_eV": -6.2, "upper_mark_eV": -1.0}}, "states_at_the_fermi_level_per_eV_per_atom": 0.003, "mean_states_per_eV_per_atom_in_ranges_from_the_fermi_level": {"−1.5 to 0 eV": 0.34, "−0.3 to 0 eV": 0.058, "0 to 0.3 eV": 0.001, "0 to 1.5 eV": 0.13}, "shares_at_the_fermi_level_percent": {"Sb 5p": 81, "In 5p": 12, "Ga 4p": 4, "the rest": 2}, "states_at_the_fermi_level_per_eV_per_atom_of_its_element": {"In 5s": 0.0, "In 5p": 0.001, "Ga 4s": 0.0, "Ga 4p": 0.001, "Sb 5s": 0.0, "Sb 5p": 0.005}}, "ground_state": {"method": "r²SCAN+rVV10", "program": "our DFT code", "energy_above_hull_meV_per_atom": 24, "magnetic_order": "none"}, "notes_on_the_results": {"notes": ["Part of In 5p lies far down, among the s bands, which pull its lower mark down to −9.9 eV, and can pull its centre too, which comes out at −3.68 eV, so neither is given as a value.", "Part of Ga 4p lies far down, among the s bands, which pull its lower mark down to −9.9 eV, and can pull its centre too, which comes out at −3.89 eV, so neither is given as a value.", "Within 1.5 eV of the Fermi level the density of states, per eV and atom and averaged over about 0.1 eV, is highest (0.75) at the lower end of that range. Unaveraged, it is under 0.002, as in a gap or a very light band, from about −0.01 to +0.24 eV.", "The remaining notes are on the crystal's structure and ground state.", "Another structure of this formula, one from Alexandria in space group I-42d, lies 18 meV per atom below the crystal.", "The ground state's bands, in r²SCAN+rVV10, touch or overlap only slightly, and that functional can close a real gap."]}, "run_times": {"this_property": ["Our DFT code, r²SCAN+rVV10 single point with density of states (4 atoms, 9×9×9 k-mesh, 17×17×17 k-mesh for the density of states): 14 s on 16 vCPUs (AMD EPYC)."]}}